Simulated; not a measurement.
{"formula": "CaPd3P2", "space_group": "C2/m", "property": "relaxed structure and formation energy", "method": {"name": "r²SCAN", "program": "dft", "known_error": "On compounds other than oxides and halides in our tests, it missed measured formation enthalpies by 0.06 eV per atom and volumes by 1.6% on average. Its competing phases and elements may have used any of our builds. Put on one zero, their energies agreed within 0.13 meV per atom in nine of ten, but about one magnetic run in fifty ended in another state."}, "notes": ["A learned potential took the relaxation's first steps, and DFT finished it. No distortion of lower symmetry was looked for, except any that an order of spins or orbitals brings, so the crystal may be unstable against one.", "The hull is built from a list of measured and predicted phases of these elements, in the same method. Most of those were relaxed by a learned potential and then loosely by DFT, which in a few left the potential's cell as it was.", "In our tests the cohesive energies of 22 transition metals missed by 0.4 eV per atom on average, and a compound carries its elements' errors in proportion.", "The states at the Fermi level are averaged over about 0.1 eV.", "A label such as Ca1 counts that element's sites, in the structure's order.", "The formation energy is relative to fcc Ca, fcc Pd (ferromagnetic in r²SCAN, unlike the real metal; the moments lower that metal by about 10 meV per Pd atom) and black P (measured enthalpies usually start from red P or else from white P, which lies higher).", "Our list of phases has no other structure of this formula, so none was compared."], "structure": {"cell": {"a": 16.418, "b": 3.9, "c": 9.841, "beta": 108.85}, "sites": [["Ca", "2a", 0, 0, 0], ["Ca", "4i", 0.1489, 0, 0.6926], ["Pd", "2d", 0, 0.5, 0.5], ["Pd", "4i", 0.048, 0, 0.3223], ["Pd", "4i", 0.2297, 0, 0.3912], ["Pd", "4i", 0.3198, 0, 0.0414], ["Pd", "4i", 0.3669, 0, 0.7972], ["P", "4i", 0.2036, 0, 0.1354], ["P", "4i", 0.3671, 0, 0.552], ["P", "4i", 0.4601, 0, 0.2239]], "relaxed_in": "r²SCAN", "before_relaxation": {"source": "a calculated one from the Alexandria database", "space_group": "C2/m", "cell": {"a": 16.431, "b": 3.937, "c": 9.909, "beta": 108.78}, "sites": [["Ca", "2a", 0, 0, 0], ["Ca", "4i", 0.1497, 0, 0.6929], ["Pd", "2d", 0, 0.5, 0.5], ["Pd", "4i", 0.0464, 0, 0.3231], ["Pd", "4i", 0.2286, 0, 0.3908], ["Pd", "4i", 0.3198, 0, 0.041], ["Pd", "4i", 0.3694, 0, 0.7985], ["P", "4i", 0.2025, 0, 0.1347], ["P", "4i", 0.3666, 0, 0.5525], ["P", "4i", 0.4602, 0, 0.2233]]}}, "values": {"formation_energy_eV_per_atom": -0.854, "energy_above_hull_meV_per_atom": 12, "cohesive_energy_eV_per_atom": 4.38, "band_gap_eV": 0.0, "states_at_fermi_level_per_eV_per_atom": 0.38, "unenhanced_sommerfeld_coefficient_mJ_per_K2_per_mol_of_atoms": 0.9, "density_g_per_cm3": 7.04, "volume_Å3_per_atom": 16.57, "magnetic_order": "none", "dimensions_of_bonding": 3, "is_polar": false, "nearest_neighbours_Å": {"Pd–P": 2.3, "Ca–P": 2.94, "Ca–Pd": 3.01}, "neighbours": {"Ca1": "6 Pd (2 at 3.01 and 4 at 3.12 Å) and 6 P at 3.17 Å [CaP₆ octahedron, angles 76 to 104°]", "Ca2": "6 P (2 at 2.94, 2 at 3.04 and 2 at 3.14 Å) and 7 Pd at 3.08 to 3.22 Å [CaP₆ trigonal prism]", "Pd1": "4 P (2 at 2.40 and 2 at 2.58 Å) and 4 Pd at 2.89 Å", "Pd2": "4 P (2 at 2.43 and 2 at 2.48 Å), 5 Pd (1 at 2.84, 2 at 2.86 and 2 at 2.89 Å) and 1 Ca at 3.01 Å", "Pd3": "4 P (1 at 2.30, 1 at 2.41 and 2 at 2.69 Å) and 5 Pd (2 at 2.80, 2 at 2.81 and 1 at 2.84 Å)", "Pd4": "4 P (1 at 2.37, 1 at 2.42 and 2 at 2.56 Å) and 3 Pd (1 at 2.75 and 2 at 2.92 Å) [PdP₄ tetrahedron, angles 99 to 114°]", "Pd5": "4 P (1 at 2.41, 2 at 2.47 and 1 at 2.91 Å), 5 Pd (1 at 2.75, 2 at 2.80 and 2 at 2.86 Å) and 2 Ca at 3.12 Å", "P1": "6 Pd at 2.37 to 2.56 Å and 3 Ca (2 at 3.14 and 1 at 3.17 Å)", "P2": "7 Pd at 2.30 to 2.69 Å and 2 Ca at 3.04 Å", "P3": "5 Pd (4 at 2.42 to 2.58 and 1 at 2.91 Å) and 4 Ca (2 at 2.94 and 2 at 3.17 Å)"}, "shortest_distances_of_other_pairs_Å": {"Ca–Ca": 3.9}, "lowest_mixture_of_other_formulas": [{"formula": "CaPd4P2", "space_group": "Pnma", "share_of_atoms": 0.5, "formation_energy_eV_per_atom": -0.822, "structure_is_by_analogy": true}, {"formula": "Ca2Pd4P3", "space_group": "I-4m2", "share_of_atoms": 0.429, "formation_energy_eV_per_atom": -0.978, "structure_is_by_analogy": true}, {"formula": "PdP2", "space_group": "C2/c", "share_of_atoms": 0.071, "formation_energy_eV_per_atom": -0.497, "structure_is_from": "the Materials Project"}], "energy_above_that_mixture_meV_per_atom": 12}, "notes_on_the_results": {"notes": ["Through its 6 P, Ca1 shares edges with 4 Ca and 10 Pd, and corners with 8 Ca (Ca–P–Ca 139 to 152°) and 12 Pd. Through its 6 P, Ca2 shares faces with 2 Ca, edges with 1 Ca and 11 Pd, and corners with 4 Ca (Ca–P–Ca 139 to 152°) and 14 Pd. Through its 4 P, each Pd shares edges with 3 to 5 Ca and 3 to 7 Pd, and corners with 3 to 6 Ca and 6 to 13 Pd (Pd–P–Pd 93 to 144°).", "The relaxed crystal is itself among the listed phases, one from Alexandria.", "No lower state came from starting with parallel spins."]}, "run_times": {"relaxation_and_ground_state": ["The learned potential PET-MAD, first guess at the structure, which DFT may not use (18 atoms): 12 s on 4 vCPUs (Intel Xeon).", "r²SCAN single point (18 atoms, 36 k-points, spin-polarised): 12 s on 4 vCPUs (AMD EPYC).", "r²SCAN single point, 4 runs (18 atoms): from 8 s (108 k-points, light settings) to 24 s (375 k-points) on 16 vCPUs (AMD EPYC), summing to 60 s.", "r²SCAN relaxation (18 atoms, 144 k-points, 6 steps): 20 s on 16 vCPUs (AMD EPYC).", "r²SCAN single point with band energies (18 atoms, 160 k-points, bands at 241 k-points): 31 s on 16 vCPUs (AMD EPYC).", "Together these used 31 vCPU-minutes."]}}